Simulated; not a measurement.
{"material": "amorphous Sc₂O₃", "defect": "F in place of O", "method": "These results are calculated by density functional theory, in the hybrid HSE06 unless a key names another functional. The film is modelled by 6 periodic cells, with no surface, which were chosen from 11 for a low energy and a wide gap. First the learned potential PET-MAD-S 1.6 quenched them from the melt at about 300 K/ps, with springs to keep hot anions from pairing. r²SCAN then aged each by keeping whichever of over 100 local disturbances lowered it, and r²SCAN+rVV10 relaxed it to zero stress. Plain r²SCAN then relaxed its atoms once more. Each site is a random O atom of a cell. The film only relaxes about the defect, and isn't melted or annealed with it, so an impurity that was there during growth may be bonded otherwise. Our plane-wave PAW DFT code relaxed each charge at fixed volume and spin, first in r²SCAN (500 eV) from distorted starts and from the neighbouring charges' structures, and then in HSE06 (450 eV) from the best of those, at Γ. Spin–orbit coupling and zero-point motion are left out. Charged cells have Kumagai and Oba's correction, and vertical levels that of Gake et al., both in our own code, with the film's dielectric constants from perturbation theory in r²SCAN, at Γ in one to three of its cells.", "known_error": "In our tests, mostly on vacancies, H and main-group guests in oxides and nitrides, a site's thermodynamic level in HSE06 moved by 0.05 eV in VASP at the same structures (root mean square), by 0.2 in a cell four times as large, and by 0.2 with 60% more starts, which moved a mean of six sites by 0.1. Most hardly moved, and a few by 1 eV or more. Those starts moved HSE06's vertical levels by 0.4 eV, and formation energies in both HSE06 and r²SCAN by 0.2, apart from two sites in Si₃N₄. Where we compared them, HSE06's gaps of such cells lay from about 1.5 eV under measured ones (SiO₂ and AlN) to about 1 over (Nb₂O₅), so whether a level near an edge is in a real film's gap isn't settled.", "check_against_measurements": "In HSE06, eleven vertical levels in amorphous oxides were 0.9 eV from measured absorption, photoemission and detrapping energies (root mean square), which misses our bar of 0.6, though an absorption also has the attraction that these leave out. The error in a change was 1.2 eV, against 2.1 for predicting none. HSE06's thermodynamic levels in two silicate glasses failed against redox potentials in melts: under 80% of pairs were in order, and changes were worse than predicting none. A melt compensates each charge and these cells don't, and the errors follow the defect's charge, by about 1 eV for each unit.", "definitions": "A level is the Fermi level at which two relaxed charges are equal in energy, whatever barrier lies between them. A vertical level keeps the atoms of its first charge, and has no attraction between electron and hole. Each method's edges are its own highest filled and lowest empty levels of the same cell with nothing added. They can be tail states, and they and the film's own traps can lie on the miscoordinated atoms that a fast quench leaves. U is the level at which a charge gains an electron less that at which it loses one. It is given only at sites where every carrier is on or beside the defect, so its mean needn't be the difference of the mean levels. A carrier counts as spread if under about half of it lies in a sphere of 15 atoms' volume. So small a cell can't hold a shallow, hydrogen-like state. A state with no unpaired electron is spin-restricted. Each method has its own state of each charge, which is the lowest that it found, except that one with a spread carrier has to be 0.7 eV lower to count, and one with a carrier trapped elsewhere 0.5 eV. Charges that weren't tried can be lower, as the film itself can trap further carriers. A bond is any contact within 0.45 Å of the covalent radii's sum that no third atom bridges at over 80°. Formation energies have the Fermi level at the method's own valence edge, and exchange atoms with F₂ molecules and O₂ molecules. They leave out what the glass itself gained, where undoing the defect shows a gain. An atom's spin or share is that in its Voronoi cell.", "charges_tried": ["+1", "0", "−1"], "site": "1 of 6", "place_angstrom": [7.68, 2.36, 9.05], "bonds_of_the_O_that_was_there_in_r2scan": "Sc at 2.12, Sc at 2.22, Sc at 2.23, Sc at 2.24 Å", "the_host_cells_atoms_by_number_of_bonds_in_r2scan": {"O": {"3": 4, "4": 51, "5": 8}, "Sc": {"5": 5, "6": 28, "7": 9}}, "structure_before_relaxing_made_from_the_r2scan_host": {"lattice_angstrom": [[10.587, -0.174, -0.213], [-0.176, 10.63, -0.289], [-0.214, -0.291, 10.99]], "positions_angstrom": {"O1": [7.48, 3.01, 3.2], "O2": [3.32, 0.96, 7.5], "O3": [-0.55, 3.0, 2.89], "O4": [5.88, 6.0, 7.72], "O5": [9.11, 4.94, 4.16], "O6": [10.63, 7.21, -0.68], "O7": [1.96, 3.74, 3.18], "O8": [6.01, 0.62, 4.4], "O9": [0.87, 6.06, 4.44], "O10": [5.99, 0.37, 7.21], "O11": [0.23, 1.88, 7.98], "O12": [7.01, 1.21, 1.12], "O13": [8.42, 7.66, 8.18], "O14": [2.43, 4.16, 0.59], "O15": [3.97, 6.04, 3.98], "O16": [9.09, 2.67, 5.72], "O17": [1.48, 0.94, 2.59], "O18": [4.4, 0.67, 1.98], "O19": [3.49, 9.2, 10.51], "O20": [4.55, 3.31, 3.71], "O21": [0.5, -0.66, 5.64], "O22": [2.6, 6.56, 9.96], "O23": [5.33, 4.01, 9.64], "O24": [2.89, 8.97, 2.22], "O25": [9.31, 7.38, 5.75], "O26": [5.19, 6.77, 10.14], "O27": [-0.22, 4.79, 1.1], "O28": [3.44, 3.02, 5.84], "O29": [7.9, 5.2, 9.62], "O30": [2.44, 8.06, 5.37], "O31": [6.29, 8.31, 6.71], "O32": [7.9, 6.44, 2.11], "O33": [9.21, 9.9, 1.28], "O34": [9.3, -0.58, 9.27], "O35": [10.46, 4.31, 9.16], "O36": [2.51, 6.45, 1.64], "O37": [7.63, 8.29, 3.86], "O38": [5.74, 8.94, 1.67], "O39": [5.2, 6.13, 1.6], "O40": [1.0, 9.9, 7.99], "O41": [2.87, 3.74, 8.76], "O42": [10.04, 1.95, 0.08], "O43": [3.47, 8.77, 7.67], "O44": [2.17, 1.66, -0.06], "O45": [3.41, 0.31, 4.92], "O46": [8.41, 10.31, 6.4], "O47": [7.67, 4.02, 0.64], "O48": [0.85, 4.42, 6.59], "O49": [4.76, 1.13, 10.14], "O50": [6.19, 9.74, 9.3], "O51": [3.43, 5.86, 6.79], "O52": [4.94, 3.3, 1.1], "O53": [5.1, 8.5, 4.46], "O54": [0.17, 8.19, 3.0], "O55": [0.59, 7.31, 7.88], "O56": [0.76, 9.56, 10.6], "O57": [7.57, 7.7, 10.86], "O58": [9.23, 0.4, 3.84], "O59": [1.06, 2.11, 5.28], "O60": [6.05, 3.31, 6.33], "O61": [6.46, 5.66, 4.92], "O62": [8.41, 4.9, 7.05], "Sc63": [0.43, 0.69, 9.72], "Sc64": [6.79, 9.69, 5.19], "Sc65": [2.12, 2.69, 7.25], "Sc66": [1.84, 8.38, 9.21], "Sc67": [9.62, 8.96, -0.51], "Sc68": [0.35, 4.0, 4.53], "Sc69": [4.34, 7.64, 6.19], "Sc70": [6.87, 6.0, 0.25], "Sc71": [2.42, 10.6, 0.84], "Sc72": [9.07, 3.46, 10.37], "Sc73": [7.63, 3.8, 5.05], "Sc74": [2.07, 7.37, 3.38], "Sc75": [7.68, 0.33, 8.44], "Sc76": [1.48, 6.38, 6.34], "Sc77": [4.59, -0.18, 8.61], "Sc78": [3.7, 4.7, 2.22], "Sc79": [9.48, 6.92, 3.88], "Sc80": [7.75, 8.57, 1.82], "Sc81": [3.38, 2.72, 10.42], "Sc82": [9.91, 3.48, 7.35], "Sc83": [4.92, 1.54, 5.99], "Sc84": [3.99, 7.6, 0.64], "Sc85": [2.63, 2.05, 4.07], "Sc86": [4.37, 9.93, 3.23], "Sc87": [5.88, 6.88, 3.39], "Sc88": [9.96, 0.89, 5.66], "Sc89": [6.76, 4.19, 8.17], "Sc90": [5.75, 2.14, 2.66], "Sc91": [8.86, 1.32, 2.06], "Sc92": [9.84, 8.84, 7.05], "Sc93": [1.0, 2.92, 1.47], "Sc94": [9.56, 6.1, 8.72], "Sc95": [1.3, 5.83, 0.1], "Sc96": [4.56, 4.62, 5.35], "Sc97": [8.75, 4.43, 2.25], "Sc98": [5.46, 10.43, 0.2], "Sc99": [2.15, 9.95, 6.21], "Sc100": [6.19, 2.47, 10.73], "Sc101": [4.03, 5.48, 8.83], "Sc102": [7.51, 6.69, 6.39], "Sc103": [6.52, 7.75, 8.96], "Sc104": [0.09, 10.14, 3.21], "F105": [7.68, 2.36, 9.05]}}, "gap_in_hse06_ev": 5.59, "gap_in_r2scan_ev": 4.3, "levels": [{"charges": "+1/0", "above_valence_edge_in_hse06_ev": 4.63, "below_conduction_edge_in_hse06_ev": 0.96, "above_valence_edge_in_r2scan_ev": 3.82, "notes_on_hse06": ["Here the spin changes on the atoms beside the F, and hardly on the F itself."]}, {"charges": "0/−1", "above_valence_edge_in_hse06_ev": 4.87, "below_conduction_edge_in_hse06_ev": 0.72, "above_valence_edge_in_r2scan_ev": 4.08, "notes_on_hse06": ["Here a carrier lies mainly on the film's atoms beyond the defect's first neighbours at charge −1, in a trap that the film has anyway or that the defect made."]}], "vertical_levels": [{"from_charge": "0", "to_charge": "+1", "above_valence_edge_in_hse06_ev": 3.27, "below_conduction_edge_in_hse06_ev": 2.32}], "gained_by_the_glass_itself_in_hse06_ev": 0.02, "states_in_hse06": [{"charge": "+1", "unpaired_electrons": 0, "lowest_of_the_charges_tried_at_fermi_levels": "below 4.63 eV", "formation_energy_in_hse06_ev": -3.24, "formation_energy_in_r2scan_ev": -2.41, "correction_included_in_hse06_ev": 0.09, "bonds_of_the_added_F": "Sc at 2.23, Sc at 2.34, Sc at 2.39, Sc at 2.42 Å", "unpaired_electrons_tried_in_either_method": [0], "starts": {"HSE06": 1, "r²SCAN": 7}, "largest_force_ev_per_angstrom": 0.009, "relaxed_positions_of_atoms_that_moved_over_0.15_angstrom": {"O16": [8.94, 2.59, 5.9], "O42": [10.16, 2.08, -0.19], "O58": [9.13, 0.34, 4.03], "Sc75": [7.67, 0.13, 8.42], "Sc91": [8.65, 1.32, 2.39]}}, {"charge": "0", "unpaired_electrons": 1, "carriers": "on or beside the defect", "lowest_of_the_charges_tried_at_fermi_levels": "above 4.63 eV and below 4.87 eV", "formation_energy_in_hse06_ev": 1.39, "formation_energy_in_r2scan_ev": 1.41, "bonds_of_the_added_F": "Sc at 2.10, Sc at 2.11, Sc at 2.52, Sc at 2.61 Å", "atoms_with_most_spin": [{"atom": "Sc82", "spin": 0.29, "from_the_added_atom_angstrom": 3.5, "bonds": "O at 2.02, O at 2.02, O at 2.07, O at 2.09, O at 2.10 Å"}, {"atom": "Sc72", "spin": 0.22, "from_the_added_atom_angstrom": 2.5, "bonds": "O at 1.99, O at 2.06, O at 2.06, O at 2.09, O at 2.22, F at 2.52 Å"}, {"atom": "Sc89", "spin": 0.17, "from_the_added_atom_angstrom": 2.6, "bonds": "O at 2.03, O at 2.07, O at 2.08, O at 2.12, O at 2.16, F at 2.61 Å"}, {"atom": "F105", "spin": 0.12}], "unpaired_electrons_tried_in_either_method": [1], "starts": {"HSE06": 1, "r²SCAN": 10}, "largest_force_ev_per_angstrom": 0.018, "relaxed_positions_of_atoms_that_moved_over_0.15_angstrom": {"O6": [10.72, 7.32, -0.74], "O35": [10.55, 4.46, 9.15], "O42": [10.17, 2.09, -0.19], "O58": [9.13, 0.35, 4.05], "Sc75": [7.63, 0.06, 8.44], "Sc88": [10.0, 0.94, 5.8], "Sc91": [8.63, 1.33, 2.41], "F105": [7.42, 1.98, 9.27]}}, {"charge": "−1", "unpaired_electrons": 0, "carriers": "some trapped elsewhere in the film", "lowest_of_the_charges_tried_at_fermi_levels": "above 4.87 eV", "formation_energy_in_hse06_ev": 6.26, "formation_energy_in_r2scan_ev": 5.49, "correction_included_in_hse06_ev": 0.08, "bonds_of_the_added_F": "Sc at 2.09, Sc at 2.10, Sc at 2.24 Å", "trapped_pairs": [{"what": "a pair of electrons", "mainly_on": [{"atom": "Sc82", "share": 0.2, "from_the_added_atom_angstrom": 3.9, "bonds": "O at 2.02, O at 2.02, O at 2.08, O at 2.14, O at 2.15 Å"}, {"atom": "Sc75", "share": 0.17, "from_the_added_atom_angstrom": 2.1, "bonds": "O at 2.01, O at 2.04, F at 2.10, O at 2.12, O at 2.29 Å"}, {"atom": "Sc72", "share": 0.16, "from_the_added_atom_angstrom": 3.4, "bonds": "O at 2.03, O at 2.04, O at 2.07, O at 2.09, O at 2.13 Å"}, {"atom": "Sc89", "share": 0.11, "from_the_added_atom_angstrom": 2.2, "bonds": "O at 2.06, O at 2.11, O at 2.14, O at 2.14, O at 2.19, F at 2.24 Å"}]}], "other_minima": [{"uncorrected_energy_over_this_in_hse06_ev": 0.2, "unpaired_electrons": 2}, {"uncorrected_energy_over_this_in_hse06_ev": 0.4, "unpaired_electrons": 2}], "unpaired_electrons_tried_in_either_method": [0, 2], "starts": {"HSE06": 4, "r²SCAN": 20}, "largest_force_ev_per_angstrom": 0.048, "relaxed_positions_of_atoms_that_moved_over_0.15_angstrom": {"O6": [10.77, 7.3, -0.82], "O10": [5.99, 0.25, 7.09], "O11": [0.42, 1.86, 7.94], "O16": [9.22, 2.72, 5.64], "O17": [1.45, 1.09, 2.57], "O19": [3.37, 9.1, 10.67], "O23": [5.45, 4.14, 9.82], "O24": [2.44, 9.27, 2.54], "O25": [9.17, 7.46, 5.72], "O41": [3.02, 3.72, 8.78], "O49": [4.57, 1.04, 10.29], "O58": [9.4, 0.37, 3.73], "Sc66": [1.71, 8.34, 9.3], "Sc75": [7.73, 0.37, 8.3], "Sc86": [4.23, 9.93, 3.29], "Sc91": [8.94, 1.25, 1.94], "Sc100": [6.06, 2.44, 10.89], "Sc104": [0.28, 10.08, 3.19], "F105": [6.53, 1.99, 8.9]}}]}